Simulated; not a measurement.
{"formula": "SrLaInO4", "space_group": "Pca2_1", "property": "point defect", "of": {"defect": "Mg on La's site"}, "method": {"name": "r²SCAN supercell at one k-point, searched from several starting structures in PBEsol, corrected for its size, and set against HSE06's band edges", "program": "VASP 6.6.1, with our DFT code for the band edges and the permittivity, and pydefect 0.10.1 for the correction", "known_error": "Twenty-four acceptors' levels were 0.26 eV from measured ones on average, and mostly too deep, and localised holes were up to 0.8 eV too deep; formation energies were 0.5 eV off for Schottky and Frenkel pairs, nearly all in halides, and a like calculation of neutral oxygen vacancies was 0.8 eV off."}, "notes": ["Charges from +1 to −1 were calculated, in a supercell of 112 atoms whose images lie 11.9 Å apart. There, at one mean-value k-point, away from Γ, VASP relaxed ten defect structures with PBEsol, and then, with r²SCAN, the best at each charge that the defect held. A relaxation stops, often at its first step in the second functional, once it is predicted to gain under 4 meV more in the first or 8 meV in the second, and that gain is counted. One that runs out of steps may have up to 50 meV left. The size correction (after Kumagai and Oba) uses a static permittivity of 17.6 to 17.9 by axis.", "This Mg has no valence electron left to give once the defect's charge is −1, so at +1 the further holes are on the host's atoms. Only the nearest neighbours are listed, so longer bonds may be left out. HSE06 often makes so wide a gap too narrow, by a few tenths of an eV or, in the widest, by over 2 eV, so levels may lie further from one edge or both than is given, and one just inside the true gap may be missed. The edges' error also passes into the formation energies of charged states, and of those with a shallow or localised carrier.", "The remaining notes are on the crystal's structure and ground state.", "The gap in r²SCAN is typically 20 to 30% too narrow, by our tests."], "caution": "Some of these results are doubtful; see the notes after them.", "values": {"host_band_gap_eV": 4.31, "stable_charges": [1, 0, -1], "transition_levels": [{"charges": "+1/0", "above_valence_band_eV": null, "below_conduction_band_eV": null}, {"charges": "0/-1", "above_valence_band_eV": 1.04, "below_conduction_band_eV": 3.27, "kind": "hole localised at the defect"}], "formation_energy_with_fermi_level_at_valence_band_top_eV": {"+1": 1.9, "0": 2.16, "-1": 3.2}, "formation_energy_with_fermi_level_in_mid_gap_eV": 1.04, "growth_for_these_energies": {"favours_the_defect": "most", "chemical_potentials_from_elements_at_0_K_eV": {"Mg": -4.85, "La": -7.56}, "in_equilibrium_with": ["the phases into which the crystal would decompose, in its place", "O₂ gas at 1000 K and 1 bar", "solid La₂O₃ from the Materials Project", "solid MgO from the Materials Project"]}, "unpaired_electrons": {"+1": 0, "0": 1, "-1": 0}, "capture_of_a_carrier": {"charge_before": 0, "captures": "electron", "zero_phonon_line_eV": 3.27, "relaxation_energy_eV": 1.29, "mean_phonon_energy_meV": 47, "huang_rhys_factor": 27.6, "classical_barrier_to_nonradiative_capture_eV": 0.76, "emission_peak_if_radiative_eV": 1.98, "emission_width_at_300_K_eV": 0.68}}, "structure": {"cell": {"a": 12.557, "b": 5.945, "c": 5.86}, "sites": [["Sr", "4a", 0.1477, 0.2067, 0], ["La", "4a", 0.146, 0.6932, 0.4808], ["In", "4a", 0.0005, 0.2461, 0.4895], ["O", "4a", 0.0281, 0.46, 0.7804], ["O", "4a", 0.0324, 0.9511, 0.69], ["O", "4a", 0.1696, 0.3008, 0.4138], ["O", "4a", 0.1744, 0.7756, 0.0823]], "relaxed_in": "r²SCAN", "starting_structure": "a calculated one from the Materials Project"}, "ground_state": {"method": "r²SCAN", "program": "our DFT code", "energy_above_hull_meV_per_atom": 35, "magnetic_order": "none"}, "notes_on_the_results": {"notes": ["Aligned by the mean electrostatic potential, HSE06's valence-band top lies 0.64 eV below r²SCAN's, and its conduction-band bottom 0.17 eV above r²SCAN's, whose gap is 3.50 eV with the supercell's settings. Unless it is said below, a deep level stays put while those edges move, so its depth changes by that edge's shift.", "The level (+1/0) isn't settled, since if the localised hole comes out too deep, it comes out too near the valence band. The crossing (+1/−1) doesn't depend on that, and lies 0.65 eV above the valence-band top. At the level (0/−1) the hole is localised on a pair of O that were 3.00 Å apart. Its energy is taken from the orbital that it empties, in the distorted cell with that orbital filled, since r²SCAN would spread it out, and moves with the valence-band top from r²SCAN to HSE06.", "At a charge of −1, it has 4 O at 2.08 to 2.19 Å, where La had 6 O at 2.38 to 2.68 Å (of which 2 O are now 3.08 to 3.20 Å away), and lies 0.3 Å off the site. At a charge of +1, it has 5 O at 2.04 to 2.35 Å, where La had 6 O at 2.38 to 2.68 Å (of which 1 O is now 3.43 Å away), and lies 0.5 Å off the site, and 2 O atoms have moved 0.7 to 0.9 Å towards the defect's site, and two O have formed a bond of 1.53 Å. At a charge of 0 the defect has the localised hole. It is shared by two O, which close from 3.00 to 2.51 Å and hold 53% and 36% of its orbital.", "These energies put the crystal 35 meV per atom above its competing phases of other formulas, so it is taken as level with them, which narrows the chemical potentials' range or fixes them.", "At a charge of 0 the defect can capture an electron from the conduction-band bottom, which frees 3.27 eV. The atoms then move, by 3.6 amu^½ Å in mass-weighted distance, and give 1.29 eV to phonons, so the emission peaks at 1.98 eV. Of that relaxation, 0.30 eV is the correction for the cell's size, mostly for the ions' polarisation beyond it. The motion and its forces are only those within the cell. By the forces that set off that motion, the phonons' mean energy is 47 meV, and so the Huang–Rhys factor is 28. That makes the band 0.58 eV wide at half its height in the cold, and 0.68 eV at 300 K. The two states' parabolas cross 0.76 eV up, which is the classical barrier to capture without light. Any error in HSE06's gap passes into these energies. Stiff modes rule the phonons' mean energy, so the Huang–Rhys factor is a lower bound. In our tests in GaN, this method's emission peaks were 0.15 to 0.9 eV too low.", "By this method a hole also traps itself in the perfect crystal, by 0.48 eV, so no more than the rest of its depth binds it to the defect.", "These numbers aren't settled, and are only for information. Counted from the valence-band top, the runs put the level (+1/0) at 0.26 eV.", "O₂ is taken as no richer than at 1000 K and 1 bar, and all else is at 0 K. With the Fermi level less than 1.11 eV below the conduction-band bottom its energy is below zero, so it would form until it had pushed the Fermi level back."]}, "run_times": {"this_property": ["Our DFT code, r²SCAN single point (28 atoms, 24 k-points): 27 s on 4 vCPUs (Intel Xeon 6975P-C).", "Our DFT code, HSE06 single point with band energies (28 atoms, 18 k-points, bands at 1 k-point): 2.5 min on 16 vCPUs (AMD EPYC).", "Our DFT code, r²SCAN single point with band energies (28 atoms, 75 k-points, bands at 4 k-points): 16 s on 4 vCPUs (AMD EPYC 9R05).", "Our DFT code, r²SCAN DFPT Γ-point phonons, permittivity and Born charges with their ground state (28 atoms, 24 k-points, further k-points of its own for the field's response): 7.1 min on 4 vCPUs (Intel Xeon 6975P-C).", "pydefect, finite-size charge corrections, 20 runs: 2 to 5 s each on 4 vCPUs, summing to 59 s.", "Its runs, timed or not, include those on the perfect crystal, and any on an element, but not those behind its hull of competing phases."]}}